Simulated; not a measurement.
{"subject": "Diffusion of one Mo adatom on graphene", "series": ["Adatoms on graphene, in which the adatom changes", "Mo adatoms on free-standing monolayers, in which the monolayer changes"], "substrate": "The cell has C₅₀ and one adatom, in 12.27 × 12.27 Å at 60°, and is 15.5 Å high. The sheet is free-standing, with no atom held, and its unstrained r²SCAN+rVV10 lattice constant is 2.455 Å. The clean slab was relaxed in each semilocal method, also from one random shake, which found nothing lower by over 0.02 eV.", "method": {"r²SCAN+rVV10": "Plane-wave PAW in the DFT code, with a cutoff of 450 eV (the middle of a smooth one), 4 × 4 k-points centred on Γ, Gaussian smearing of 0.05 eV extrapolated to zero, and a dipole correction. Spin is collinear, with a free moment. Each site and saddle is converged to 0.03 eV/Å on DFT's own forces, and each saddle's DFT curvature along its path is negative or nearly zero, unless a doubt says otherwise. Forces had an SCF tolerance of 1e-6 eV an atom, which is looser than the default. Each energy had the default, and the program's search for lower electronic states.", "rev-vdW-DF2": "Converged in the same way at its own lattice constant (+0.4%), with a cutoff of 420 eV. r²SCAN+rVV10's points didn't give its barriers, so it had a search of its own, from those paths.", "PBEsol": "Converged in the same way at its own lattice constant (+0.2%), with a cutoff of 420 eV. r²SCAN+rVV10's points didn't give its barriers, so it had a search of its own, from those paths.", "search": "The learned potential PET-MAD-S v1.6.0 and then PET-OMat-S v1.0.0, corrected to this case's 39 r²SCAN+rVV10 points, proposed the structures. From 4 unlike places it found 2 sites and traced 1 path between sites. Exchange with the surface's atoms isn't covered. Every energy here is DFT's, but which sites a saddle joins, and the stability of each point in other directions, rest on that corrected potential.", "left_out": "The energies have no zero-point or thermal part, and no spin–orbit coupling. The cell is neutral, and the surface has no defects but those named."}, "known_errors": ["Against 87 measured barriers on flat faces, mostly of metals, r²SCAN+rVV10's median error is 26% (0.08 eV), more often too high than too low, which misses our mark of 20%. Between cases that share an adatom or a substrate and differ by over 0.1 eV, it has the right order in 169 of 186 pairs, with a mean error of 47% of the mean difference. The measurements have errors too, and those of different laboratories sometimes differ severalfold. Only 9 of them aren't on metals (Ge(001), Si(001), TiO2(110), graphene), and there the median error is 31% (0.09 eV), or 26% in PBEsol.", "Against 26 measured adsorption energies of metal atoms, nearly all on metals, r²SCAN+rVV10's median error is 26% (0.53 eV; always guessing the measured median gives 15%), and it binds too strongly in 21. That misses our mark of 10%.", "A harder search from other starts, begun on another potential, was made for 10 random cases of this sort. It changed 1 of 8 barriers by over 0.03 eV (+0.03 eV), and 1 more had a value in only one of the searches. Rearranged structures are only met by chance, and it met one over 0.1 eV below the usual search's lowest in none of those cases. In one its lowest site was 0.4 eV (15%) higher.", "In 5 random cases on sheets, a wider cell changed barriers by a mean of 0.01 eV (2% of their mean size) and at most 0.02 eV, and adsorption energies by a mean of 0.03 eV (1% of their mean size) and at most 0.08 eV. In 1 case the larger cell gave no barrier."], "meanings": "An adsorption energy is from the clean slab and the free atom, and is negative where the atom binds. A barrier for hopping is the highest saddle on the lowest route that was found from the adatom's lowest site to a copy of it, less that site's energy. A structure counts as rearranged, and not as a site, if an atom of the slab has left its place, or if the adatom lies over 2 Å below where it would touch the slab from above (by covalent radii).", "doubts": ["Some of these results are doubtful; see the notes after them."], "energies_eV": {"barrier for hopping, in the easiest direction": {"r²SCAN+rVV10": 0.009, "PBEsol": 0.43}, "adsorption energy": {"r²SCAN+rVV10": -0.296, "rev-vdW-DF2": -0.482, "PBEsol": -0.802}}, "not_found": ["rev-vdW-DF2 has no barrier for hopping in the easiest direction, as it didn't converge on a saddle at the top of the path."], "agreement_between_methods": ["The barrier for hopping spans 0.421 eV among these 2 methods, or 192% of their mean size.", "The adsorption energy spans 0.506 eV among these 3 methods, or 96% of their mean size.", "They agree on the sign of each energy that more than one of them gives."], "rates_per_second": {"about": "At 25, 100, 250 and 400 °C, for crossing one copy of that saddle from the site that its barrier counts from, by transition-state theory with no tunnelling or recrossing. Every method takes r²SCAN+rVV10's prefactors, which treat the adatom alone, on a held slab, as a quantum harmonic oscillator. The prefactors haven't been checked against measurements, and an error of 0.1 eV in a barrier changes a rate 49-fold at 25 °C and 5.6-fold at 400 °C.", "hopping, in the easiest direction": {"prefactor": "4.8e11, 4.8e11, 4.8e11, 4.8e11 (from vibrations of 0.5, 0.5 and 1.8 THz at the site, and 0.7 and 1.4 THz across the saddle)", "note": "The barrier is under 3 kT from 25 °C in r²SCAN+rVV10. The motion is then no longer by separate hops, and the rate is only a scale.", "r²SCAN+rVV10": "3.4e11, 3.6e11, 3.9e11, 4.1e11", "PBEsol": "2.6e4, 7.4e5, 3.4e7, 2.9e8", "fastest_over_slowest": "1.3e7, 4.9e5, 1.1e4, 1.4e3"}}, "routes_in_r²SCAN+rVV10": {"barrier for hopping, in the easiest direction": "Routes of this height span the whole plane. On the corrected potential one of them has 4 moves, of 0.8, 0.6, 0.6 and 0.9 Å, and advances by (1.2, -2.1) Å."}, "sites_and_saddles_in_r²SCAN+rVV10": {"lowest site": {"place": "the site above C", "nearest_neighbours_A": "1 C at 2.53, 2 C at 2.91, 1 C at 2.99", "height_over_the_clean_slab's_outermost_atom_A": 2.59, "most_displaced_atom_of_the_slab": "C, by 0.07 Å", "adatom's_Bader_charge_e": 0.24, "adatom's_Hirshfeld_moment_muB": 5.38, "cell's_moment_muB": 5.99, "change_in_the_work_function_eV": -0.09, "atoms_around_the_adatom_A": "Mo 0.00 0.00 0.00; C -0.09 0.06 -2.53; C -0.09 -1.36 -2.57; C 1.14 0.78 -2.57; C -1.33 0.78 -2.57; C 1.14 -2.07 -2.59; C 2.37 0.06 -2.59; C -1.32 -2.07 -2.59; C 1.14 2.19 -2.59; C -2.55 0.06 -2.59; C -1.32 2.19 -2.59; C 2.37 -1.36 -2.59; C -2.55 -1.36 -2.59; C -0.09 2.90 -2.59"}, "saddle of the hop": {"energy_over_the_lowest_site_eV": 0.009, "place": "a bond's middle", "nearest_neighbours_A": "1 C at 2.64, 1 C at 2.65", "height_over_the_clean_slab's_outermost_atom_A": 2.6, "most_displaced_atom_of_the_slab": "C, by 0.05 Å", "adatom's_Bader_charge_e": 0.24, "adatom's_Hirshfeld_moment_muB": 5.39, "cell's_moment_muB": 5.96, "change_in_the_work_function_eV": -0.09, "adatom's_rough_share_of_the_motion_along_the_path": 0.95, "atoms_around_the_adatom_A": "Mo 0.00 0.00 0.00; C 0.60 0.35 -2.54; C -0.64 -0.37 -2.55; C 0.60 1.77 -2.58; C 1.83 -0.37 -2.58; C -1.87 0.34 -2.58; C -0.63 -1.79 -2.58; C -0.63 2.47 -2.59; C 1.82 -1.79 -2.59; C 0.60 -2.50 -2.59; C -1.86 1.76 -2.59; C 1.82 2.47 -2.59; C 3.05 0.34 -2.60; C -3.09 -0.37 -2.60; C -1.86 -2.49 -2.60"}}, "in_the_other_searches": {"rev-vdW-DF2": {"lowest site": {"place": "a hexagon's centre", "nearest_neighbours_A": "6 C at 2.21", "size_of_the_adatom's_moment_muB": 0.0}}, "PBEsol": {"lowest site": {"place": "a hexagon's centre", "nearest_neighbours_A": "6 C at 2.18", "size_of_the_adatom's_moment_muB": 0.0}, "saddle of the easiest hop": {"place": "a hexagon's centre", "nearest_neighbours_A": "6 C at 2.45", "size_of_the_adatom's_moment_muB": 4.29}}}, "clean_surface": {"work_function_eV": {"r²SCAN+rVV10": 4.27, "rev-vdW-DF2": 4.4, "PBEsol": 4.31}}, "free_atom": {"moment_muB": {"r²SCAN+rVV10": 6.0, "rev-vdW-DF2": 6.0, "PBEsol": 6.0}}, "notes_on_the_results": {"doubts": ["In PBEsol the spin differs between a site and its saddle. The barrier assumes that it changes freely, and a crossing of the two states elsewhere on the path could lie higher.", "The methods give the adatom unlike spins at its lowest site, with 5.4 μB in r²SCAN+rVV10, 0.0 μB in rev-vdW-DF2 and 0.0 μB in PBEsol."]}, "run_times": ["r²SCAN+rVV10 scan of a sheet's lattice constant in the DFT code (2 atoms): 6 s on 8 vCPUs (AMD EPYC).", "r²SCAN+rVV10 relaxation of a clean slab (50 atoms): 67 s on 16 vCPUs (AMD EPYC).", "search for sites and paths on the learned potential PET-MAD-S v1.6.0 (51 atoms): 79 s on 8 vCPUs (AMD EPYC).", "r²SCAN+rVV10 single points that steer the search in the DFT code, 5 runs (51 atoms): 106 to 211 s each on 16 vCPUs (AMD EPYC, AMD EPYC 9755, Intel Xeon).", "search for sites and paths on the learned potential PET-OMat-S v1.0.0, corrected to the DFT points so far, 18 runs (51 atoms): 71 to 169 s each on 8 vCPUs (AMD EPYC, Intel Xeon).", "r²SCAN+rVV10 points that settle a minimum, and its search for lower states, in the DFT code, 2 runs (51 atoms): 121 to 316 s each on 16 vCPUs (AMD EPYC, Intel Xeon).", "r²SCAN+rVV10 points that settle a saddle, and its search for lower states, in the DFT code, 3 runs (51 atoms): 159 to 1,419 s each on 16 vCPUs (AMD EPYC, Intel Xeon).", "r²SCAN+rVV10 single point of a clean slab, with the search for lower states, in the DFT code (50 atoms): 53 s on 16 vCPUs (AMD EPYC).", "r²SCAN+rVV10 states of a free atom in the DFT code (1 atoms): 25 s on 8 vCPUs (AMD EPYC).", "r²SCAN+rVV10 single points for the adatom's vibrations in the DFT code, 2 runs (51 atoms): 213 to 321 s each on 16 vCPUs (Intel Xeon).", "rev-vdW-DF2 scan of a sheet's lattice constant in the DFT code (2 atoms): 8 s on 8 vCPUs (AMD EPYC).", "rev-vdW-DF2 relaxation of a clean slab, 2 runs (50 atoms): 6 to 47 s each on 16 vCPUs (AMD EPYC).", "rev-vdW-DF2 single point of a clean slab, with the search for lower states, in the DFT code (50 atoms): 43 s on 16 vCPUs (AMD EPYC).", "rev-vdW-DF2 states of a free atom in the DFT code (1 atoms): 18 s on 8 vCPUs (AMD EPYC).", "rev-vdW-DF2 points that settle a minimum, and its search for lower states, in the DFT code, 3 runs (51 atoms): 176 to 395 s each on 16 vCPUs (AMD EPYC 9755, Intel Xeon, Intel Xeon 6975P-C).", "rev-vdW-DF2 points that settle a saddle, and its search for lower states, in the DFT code, 6 runs (51 atoms): 149 to 9,103 s each on 16 vCPUs (AMD EPYC 9755, Intel Xeon, Intel Xeon 6975P-C).", "rev-vdW-DF2 single points that steer the search in the DFT code, 2 runs (51 atoms): 45 to 74 s each on 16 vCPUs (AMD EPYC, Intel Xeon).", "PBEsol scan of a sheet's lattice constant in the DFT code (2 atoms): 5 s on 8 vCPUs (AMD EPYC).", "PBEsol relaxation of a clean slab, 2 runs (50 atoms): 5 to 38 s each on 16 vCPUs (AMD EPYC).", "PBEsol single point of a clean slab, with the search for lower states, in the DFT code (50 atoms): 46 s on 16 vCPUs (AMD EPYC).", "PBEsol states of a free atom in the DFT code (1 atoms): 10 s on 8 vCPUs (AMD EPYC).", "PBEsol points that settle a minimum, and its search for lower states, in the DFT code, 4 runs (51 atoms): 90 to 206 s each on 16 vCPUs (AMD EPYC, Intel Xeon 6975P-C).", "PBEsol points that settle a saddle, and its search for lower states, in the DFT code, 4 runs (51 atoms): 269 to 736 s each on 16 vCPUs (AMD EPYC, AMD EPYC 9755, Intel Xeon).", "PBEsol single points that steer the search in the DFT code, 2 runs (51 atoms): 54 to 138 s each on 16 vCPUs (AMD EPYC, AMD EPYC 9755)."]}